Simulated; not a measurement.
{"formula": "CsTl2PbCl5", "space_group": "Immm", "property": "orbital make-up of the electronic states", "method": {"name": "r²SCAN+rVV10, with Löwdin's projections of the states", "program": "our DFT code", "known_error": "In our tests on 61 crystals, our DFT code and VASP agreed within 0.05 eV on a centre and 1 point on a share nine times in ten, but another choice of orbitals often changes a share by 10 to 60% of itself, and typically moves a centre by 0.1 eV, or by 0.3 for an early metal's d and 0.7 for a metal's p."}, "notes": ["Our DFT code projects the states on free atoms' orbitals, made orthogonal by Löwdin's method, and our own script averages over energy, so counts and shares are approximate.", "A shell's centre is the mean energy of the middle 80% of its filled states, over all its element's atoms, and its marks are the means around their 10% and 90% points. Its count includes its share of the bonds, so a formally empty shell has one too.", "Energies are from the valence-band top, and states are counted down to −17 eV. A shell may have gaps between its marks, so its centre is a mean and needn't be a level. Weight in a distant band can pull a mark far out, and the centre too.", "The shares of the highest filled and the lowest empty state are means over any states that are degenerate with them. Those within 0.3 eV can differ, since a flatter band nearby can outweigh that state.", "The rest of the states lies in shells that aren't named, such as most elements' outer s, or in no orbital, as between the atoms. Most metals' empty p shells aren't projected on, so their neighbours' counts and shares take in part of that weight.", "The empty d shell of Cs isn't projected on, so the other atoms' shares take in part of that weight.", "These states are calculated without spin–orbit coupling, which would split Cs 5p, Pb 6p and Tl 6p.", "The remaining notes are on the crystal's structure and ground state.", "Without spin–orbit coupling, the gap in r²SCAN+rVV10 of a halide of Tl or Pb is typically about 10% too narrow.", "With spin–orbit coupling a gap in r²SCAN+rVV10 is usually too narrow, so it needn't be nearer the real one than the gap without."], "values": {"filled_shells": {"Cs 5p": {"electrons_per_atom": 6.0, "centre_eV": -7.86, "lower_mark_eV": -7.9, "upper_mark_eV": -7.8}, "Tl 6s": {"electrons_per_atom": 2.0, "centre_eV": -3.87, "lower_mark_eV": -5.1, "upper_mark_eV": -1.1}, "Tl 6p": {"electrons_per_atom": 0.7, "centre_eV": null, "lower_mark_eV": null, "upper_mark_eV": -1.8}, "Pb 6s": {"electrons_per_atom": 1.9, "centre_eV": -6.28, "lower_mark_eV": -9.0, "upper_mark_eV": -0.6}, "Pb 6p": {"electrons_per_atom": 1.3, "centre_eV": null, "lower_mark_eV": null, "upper_mark_eV": -2.1}, "Cl 3p": {"electrons_per_atom": 5.5, "centre_eV": -2.35, "lower_mark_eV": -4.0, "upper_mark_eV": -1.3}}, "shares_within_0.3_eV_of_the_valence_band_top_percent": {"Cl 3p": 63, "Pb 6s": 24, "Tl 6s": 7, "Tl 6p": 3, "Pb 6p": 1, "the rest": 1}, "shares_within_0.3_eV_of_the_conduction_band_bottom_percent": {"Tl 6p": 40, "Pb 6p": 39, "Cl 3p": 6, "the rest": 15}, "shares_of_the_highest_filled_state_percent": {"Cl 3p": 63, "Pb 6s": 23, "Tl 6s": 11, "Tl 6p": 2, "the rest": 1}, "shares_of_the_lowest_empty_state_percent": {"Pb 6p": 42, "Tl 6p": 38, "Cl 3p": 4, "the rest": 15}}, "structure": {"cell": {"a": 5.464, "b": 7.567, "c": 15.414}, "sites": [["Cs", "2a", 0, 0, 0], ["Tl", "4j", 0.5, 0, 0.2901], ["Pb", "2c", 0.5, 0.5, 0], ["Cl", "2d", 0.5, 0, 0.5], ["Cl", "8l", 0, 0.2551, 0.3637]], "relaxed_in": "r²SCAN+rVV10", "starting_structure": "a calculated one from the Alexandria database"}, "ground_state": {"method": "r²SCAN+rVV10", "program": "our DFT code", "energy_above_hull_meV_per_atom": 73, "magnetic_order": "none"}, "notes_on_the_results": {"notes": ["Part of Tl 6p lies far down, among the s bands, which pull its lower mark down to −14.7 eV, and can pull its centre too, which comes out at −5.00 eV, so neither is given as a value.", "Part of Pb 6p lies far down, among the s bands, which pull its lower mark down to −14.8 eV, and can pull its centre too, which comes out at −5.45 eV, so neither is given as a value.", "The highest energy at which Cs 5p holds most of the states is −7.75 eV, with no empty range between that and the next filled states."]}, "run_times": {"this_property": ["Our DFT code, r²SCAN+rVV10 single point with density of states (9 atoms, 5×5×5 k-mesh, 11×11×11 k-mesh for the density of states): 27 s on 16 vCPUs (Intel Xeon)."]}}